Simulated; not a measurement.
{"formula": "Ag8AuIn2", "space_group": "C2/m", "property": "optical response and colour of a metal", "method": {"name": "r²SCAN", "program": "dft", "known_error": "In our tests on 21 metals, its reflectance near 633 nm missed the measured one by 4 percentage points in the median, but by 19 to 28 in copper, TiN and AuAl₂, and in an earlier test by 38 in VN."}, "notes": ["The spectrum is that of independent particles, without local fields or spin–orbit coupling. The free electrons' damping isn't calculated, but taken as 0.1 eV. The transitions between bands are smeared by 0.1 eV, and their lifetimes, which would smooth peaks and dips, are left out.", "A reflectance is a flat surface's at normal incidence, and the colour is that of its mirror reflection in daylight. They and ε are means over polarisations. The film is free-standing and has that mean ε, and the sunlight is AM1.5G. The sphere is far smaller than the wavelength, and a value for a range is a mean over photon energy.", "r²SCAN puts the filled d bands of Ag too high, so any transitions from them begin too low, in a true metal by some tenths of an eV.", "The lowest plasmon is taken as the first energy at which ε₁ rises through zero with an ε₂ under 2, or under 5 if that zero is sharp."], "values": {"unscreened_plasma_energy_of_free_electrons_eV": 7.29, "least_unscreened_plasma_energy_over_polarisations_eV": 7.08, "polarisation_of_plasmon_and_onset": "none, as they are those of the mean ε", "lowest_plasmon_eV": null, "interband_onset_eV": null, "reflectance_percent": {"450 nm": 70, "550 nm": 80, "633 nm": 80, "650 nm": 81}, "permittivity_at_633_nm": {"ε1": -18, "ε2": 10}, "interband_ε2": {"0.5 eV": 105, "0.75 eV": 48, "1 eV": 26, "1.25 eV": 16, "1.5 eV": 11, "2 eV": 9.5, "3 eV": 5.0, "5 eV": 3.3}, "plasmonic_quality_−ε1/ε2_at_633_nm": 1.7, "colour_CIELAB": {"L*": 91, "a*": -2, "b*": 6, "C*": 6}, "sunlight_absorbed_by_an_opaque_piece_percent": 17, "daylight_through_a_10_nm_film_percent": 33, "width_of_hyperbolic_range_eV": 0.0, "absorption_of_a_small_sphere_in_water_um2_per_um3": {"400 to 700 nm": 20, "700 to 1350 nm": 1.8}, "mean_interband_ε2_from_800_to_2500_nm": 35}, "structure": {"cell": {"a": 15.015, "b": 4.181, "c": 6.651, "beta": 106.7}, "sites": [["Ag", "4i", 0.0882, 0, 0.4512], ["Ag", "4i", 0.1777, 0, 0.9126], ["Ag", "4i", 0.3647, 0, 0.8177], ["Ag", "4i", 0.457, 0, 0.2713], ["Au", "2a", 0, 0, 0], ["In", "4i", 0.2775, 0, 0.3512]], "relaxed_in": "r²SCAN", "starting_structure": "a calculated one from the Alexandria database"}, "ground_state": {"method": "r²SCAN", "program": "dft", "energy_above_hull_meV_per_atom": 41, "magnetic_order": "none"}, "notes_on_the_results": {"notes": ["The free electrons' plasma energy is 7.29 eV (7.6 along b, 7.2 at 5° from a and 7.1 nearly perpendicular to the ab plane). The mean ε₁ first rises through zero at 7.47 eV, but with an ε₂ of 2.3 that is too damped to count as a plasmon. With such a loss a zero counts only if its width is under a fifth of its energy, and this one's width is more than that energy. The mean ε has no plasmon up to 22 eV.", "The mean ε₂ of the transitions between bands is already over 1 at 0.3 eV, the lowest energy that is looked at, so no onset is given.", "The absorption of a small sphere of it in water has no strong, clear peak between 0.5 and 5 eV, but rises to 117 μm² per μm³ by 5 eV. The sphere's plasmon needs ε₁ near −3.5 and a small ε₂.", "From 7.25 eV to 7.64 eV, ε₁ is negative for one polarisation and positive for another. But to count as hyperbolic it has to be larger in size than ε₂ in both, and no such range is 0.05 eV wide. Within that stretch it comes nearest at 7.50 eV, where ε is −0.04 + 2.2i at 16° from a and 0.05 + 2.3i along b."]}, "run_times": {"this_property": ["r²SCAN single point with independent-particle optics (11 atoms, 336 k-points, 159 bands, k·p interpolation between the k-points): 3.5 min on 16 vCPUs (Intel Xeon)."]}}